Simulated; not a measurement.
{"formula": "Mn23C6", "space_group": "Fm-3m", "property": "orbital make-up of the electronic states", "method": {"name": "r²SCAN, with Löwdin's projections of the states", "program": "our DFT code", "known_error": "In our tests on 61 crystals, our DFT code and VASP agreed within 0.05 eV on a centre and 1 point on a share nine times in ten, but another choice of orbitals often changes a share by 10 to 60% of itself, and typically moves a centre by 0.1 eV, or by 0.3 for an early metal's d and 0.7 for a metal's p."}, "notes": ["Our DFT code projects the states on free atoms' orbitals, made orthogonal by Löwdin's method, and our own script averages over energy, so counts and shares are approximate.", "A shell's centre is the mean energy of the middle 80% of its filled states, over all its element's atoms, and its marks are the means around their 10% and 90% points. Its count includes its share of the bonds, so a formally empty shell has one too.", "Energies are from the Fermi level, and states are counted down to −12 eV, or −17 for C 2p. A shell may have gaps between its marks, so its centre is a mean and needn't be a level. Weight in a distant band can pull a mark far out, and the centre too.", "Densities of states are of both spins, and are converged to about 5%, except beside narrow peaks and in dips. Those at the Fermi level are averaged over about 0.1 eV, so beside a steep edge they take in its tail.", "The rest of the states lies in shells that aren't named, such as most elements' outer s, or in no orbital, as between the atoms. Most metals' empty p shells aren't projected on, so their neighbours' counts and shares take in part of that weight.", "The remaining notes are on the crystal's structure and ground state.", "A non-collinear magnetic order, of which none was calculated, may be lower.", "r²SCAN can give a metal moments that are too large, or that the real one lacks, and can choose the wrong order.", "r²SCAN's large moments on Mn made several metals' volumes over 5% too large in our tests."], "caution": "The crystal's structure or ground state is in some doubt; see the notes after the results.", "structure": {"cell": {"a": 10.651}, "sites": [["Mn", "4a", 0, 0, 0], ["Mn", "8c", 0.25, 0.25, 0.25], ["Mn", "32f", 0.384, 0.384, 0.384], ["Mn", "48h", 0, 0.1687, 0.1687], ["C", "24e", 0.2832, 0, 0]], "relaxed_in": "r²SCAN", "starting_structure": "a measured one from the Crystallography Open Database"}, "values": {"filled_shells": {"Mn 3d": {"electrons_per_atom": 5.7, "centre_eV": -2.76, "lower_mark_eV": -5.1, "upper_mark_eV": -0.8}, "C 2p": {"electrons_per_atom": 3.5, "centre_eV": -5.39, "lower_mark_eV": -7.1, "upper_mark_eV": -2.8}}, "states_at_the_fermi_level_per_eV_per_atom": 0.38, "mean_states_per_eV_per_atom_in_ranges_from_the_fermi_level": {"−1.5 to 0 eV": 0.77, "−0.3 to 0 eV": 0.47, "0 to 0.3 eV": 0.54, "0 to 1.5 eV": 0.9}, "shares_at_the_fermi_level_percent": {"Mn 3d": 87, "C 2p": 3, "the rest": 9}, "states_at_the_fermi_level_per_eV_per_atom_of_its_element": {"Mn 3d": 0.42, "C 2p": 0.064}}, "ground_state": {"method": "r²SCAN", "program": "our DFT code", "energy_above_hull_meV_per_atom": 94, "magnetic_order": "ferrimagnetic", "kind_of_order_is_decided_in_this_method": false}, "notes_on_the_results": {"notes": ["Within 1.5 eV of the Fermi level the density of states, per eV and atom and averaged over about 0.1 eV, is highest (1.14) at +1.40 eV. Within 1.5 eV of the Fermi level it is lowest (0.38) at the Fermi level.", "The remaining notes are on the crystal's structure and ground state.", "The magnetic order is undecided, since the lowest states are too close to rank with confidence.", "In its magnetic order, a distortion strains the crystal by up to 0.4% and shifts atoms by up to 0.10 Å, which is averaged out in the structure that is given."]}, "run_times": {"this_property": ["Our DFT code, r²SCAN single point with density of states (29 atoms, 7×7×7 k-mesh, 12×12×12 k-mesh for the density of states, spin-polarised): 6.6 min on 16 vCPUs (AMD EPYC)."]}}